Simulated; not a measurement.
{"formula": "CaTi2Ir3", "space_group": "P4/mmm", "property": "electric field gradients and quadrupole couplings", "method": {"name": "r²SCAN", "program": "dft", "known_error": "In our tests on 74 crystals, 83 quadrupole couplings of various elements lay typically 10% from the measured ones, and within 25% four times in five, though small ones can be far off."}, "notes": ["Spin–orbit coupling is left out, which can move the gradients at and beside Ir. In our tests it moved some heavy elements' by next to nothing, and Bi's in Bi₂Se₃ by over half."], "caution": "Some of these results are doubtful; see the notes after them.", "values": {"sites": null}, "structure": {"cell": {"a": 3.055, "c": 10.632}, "sites": [["Ca", "1a", 0, 0, 0], ["Ti", "2g", 0, 0, 0.3421], ["Ir", "1d", 0.5, 0.5, 0.5], ["Ir", "2h", 0.5, 0.5, 0.2115]], "relaxed_in": "r²SCAN", "starting_structure": "a calculated one from the Alexandria database"}, "ground_state": {"method": "r²SCAN", "program": "dft", "energy_above_hull_meV_per_atom": 0, "magnetic_order": "none"}, "notes_on_the_results": {"notes": ["The gradients are for atoms at rest. Vzz is the tensor's principal value of largest size, in 10²¹ V/m², and η its asymmetry. C_Q is the size of eQVzz/h, for ¹⁹¹Ir, which has spin 3/2 and Q = +816 mb (Stone, IAEA, INDC(NDS)-0833, 2021). A site's number counts its element's sites in the structure's order. None is given as a value, since a gradient at Ir didn't settle.", "The gradient at Ir1 didn't settle, since its Vzz of about −0.06 changes by 0.20 on a coarser mesh of k-points.", "At Ir2, Vzz = +3.72 along c and η = 0, so ¹⁹¹Ir has C_Q = 73.4 MHz and its NQR line at 36.7 MHz. A coarser mesh of k-points changes it by 8%.", "By Löwdin's projections, Ir2's d orbitals hold 8.04 electrons, and dxy + dx²−y² − (dxz + dyz)/2 − dz² is −0.17, with z along the axis of Vzz. These counts move charge from anions to cations, so they compare only between sites with like neighbours, and to about 0.03 electron. A positive imbalance makes Vzz more positive, but uneven p orbitals, which aren't counted, often outweigh it.", "Vzz at other sites: Ca −4.42, Ti +0.22.", "At another element's site that isn't called unsure, a coarser mesh of k-points may change the gradient by up to a quarter, or by 0.04 × 10²¹ V/m² where it is small."]}, "run_times": {"this_property": ["r²SCAN single point with electric field gradients (6 atoms, 3,920 k-points, 800 eV cutoff): 37 s on 16 vCPUs (AMD EPYC).", "r²SCAN single point with electric field gradients (6 atoms, 1,800 k-points, 800 eV cutoff): 52 s on 4 vCPUs (AMD EPYC).", "r²SCAN single point (6 atoms, 864 k-points): 16 s on 4 vCPUs (AMD EPYC).", "Together these used 14 vCPU-minutes."]}}